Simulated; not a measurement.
{"formula": "YHfNi2", "space_group": "P4/mmm", "property": "orbital make-up of the electronic states", "method": {"name": "r²SCAN, with Löwdin's projections of the states", "program": "our DFT code", "known_error": "In our tests on 61 crystals, our DFT code and VASP agreed within 0.05 eV on a centre and 1 point on a share nine times in ten, but another choice of orbitals often changes a share by 10 to 60% of itself, and typically moves a centre by 0.1 eV, or by 0.3 for an early metal's d and 0.7 for a metal's p."}, "notes": ["Our DFT code projects the states on free atoms' orbitals, made orthogonal by Löwdin's method, and our own script averages over energy, so counts and shares are approximate.", "A shell's centre is the mean energy of the middle 80% of its filled states, over all its element's atoms, and its marks are the means around their 10% and 90% points. Its count includes its share of the bonds, so a formally empty shell has one too.", "Energies are from the Fermi level, and states are counted down to −12 eV, or −17 for Y 4d and Hf 5d. A shell may have gaps between its marks, so its centre is a mean and needn't be a level. Weight in a distant band can pull a mark far out, and the centre too.", "Densities of states are of both spins, and are converged to about 5%, except beside narrow peaks and in dips. Those at the Fermi level are averaged over about 0.1 eV, so beside a steep edge they take in its tail.", "The rest of the states lies in shells that aren't named, such as most elements' outer s, or in no orbital, as between the atoms. Most metals' empty p shells aren't projected on, so their neighbours' counts and shares take in part of that weight.", "The d shell of Y is wide enough to take in part of the neighbours' states, so its weight in the filled states and at the Fermi level can be too high.", "These states are calculated without spin–orbit coupling, which would split Hf 5d."], "values": {"filled_shells": {"Y 4d": {"electrons_per_atom": 2.2, "centre_eV": -2.04, "lower_mark_eV": -4.0, "upper_mark_eV": -0.3}, "Hf 5d": {"electrons_per_atom": 3.2, "centre_eV": -2.69, "lower_mark_eV": -4.3, "upper_mark_eV": -0.5}, "Ni 3d": {"electrons_per_atom": 8.8, "centre_eV": -2.08, "lower_mark_eV": -3.1, "upper_mark_eV": -1.1}}, "states_at_the_fermi_level_per_eV_per_atom": 0.85, "mean_states_per_eV_per_atom_in_ranges_from_the_fermi_level": {"−1.5 to 0 eV": 0.77, "−0.3 to 0 eV": 0.8, "0 to 0.3 eV": 0.7, "0 to 1.5 eV": 0.83}, "shares_at_the_fermi_level_percent": {"Ni 3d": 31, "Y 4d": 27, "Hf 5d": 23, "the rest": 19}, "states_at_the_fermi_level_per_eV_per_atom_of_its_element": {"Y 4d": 0.93, "Hf 5d": 0.78, "Ni 3d": 0.52}}, "structure": {"cell": {"a": 3.224, "c": 6.737}, "sites": [["Y", "1a", 0, 0, 0], ["Hf", "1b", 0, 0, 0.5], ["Ni", "2h", 0.5, 0.5, 0.2952]], "relaxed_in": "r²SCAN", "starting_structure": "a calculated one from the Alexandria database"}, "ground_state": {"method": "r²SCAN", "program": "our DFT code", "energy_above_hull_meV_per_atom": 54, "magnetic_order": "none"}, "notes_on_the_results": {"notes": ["Within 1.5 eV of the Fermi level the density of states, per eV and atom and averaged over about 0.1 eV, is highest (1.95) at the lower end of that range. Within 1.5 eV of the Fermi level it is lowest (0.12) at the upper end of that range."]}, "run_times": {"this_property": ["Our DFT code, r²SCAN single point with density of states (4 atoms, 726 k-points, 4,000-point k-mesh for the density of states): 25 s on 4 vCPUs (AMD EPYC)."]}}